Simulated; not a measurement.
{"formula": "HgBr", "space_group": "I4/mmm", "property": "relaxed structure and formation energy", "method": {"name": "r²SCAN+rVV10", "program": "dft", "known_error": "On crystals of molecules or chains in our tests, it missed measured formation enthalpies by 0.07 eV per atom and volumes by 3% on average. Its competing phases and elements may have used any of our builds. Put on one zero, their energies agreed within 0.13 meV per atom in nine of ten, but about one magnetic run in fifty ended in another state."}, "notes": ["A learned potential took the relaxation's first steps, and DFT finished it. No distortion of lower symmetry was looked for, except any that an order of spins or orbitals brings, so the crystal may be unstable against one.", "The values with spin–orbit coupling rest on a further run, with no atom moved. All the others leave it out.", "The hull is built from a list of measured and predicted phases of these elements, in the same method. Most of those were relaxed by a learned potential and then loosely by DFT, which in a few left the potential's cell as it was.", "The cohesive energy is relative to free atoms, and not to free molecules.", "Our list of phases has no other structure of this formula, so none was compared.", "In a crystal of molecules, the gap in r²SCAN+rVV10 was typically 35 to 45% narrower than by G₀W₀ in our tests."], "structure": {"cell": {"a": 4.605, "c": 11.262}, "sites": [["Hg", "4e", 0, 0, 0.1144], ["Br", "4e", 0, 0, 0.344]], "relaxed_in": "r²SCAN+rVV10", "before_relaxation": {"source": "a measured one from the Crystallography Open Database", "space_group": "I4/mmm", "cell": {"a": 4.66, "c": 11.12}, "sites": [["Hg", "4e", 0, 0, 0.116], ["Br", "4e", 0, 0, 0.347]]}}, "values": {"formation_energy_eV_per_atom": -0.492, "energy_above_hull_meV_per_atom": 0, "cohesive_energy_eV_per_atom": 1.6, "band_gap_eV": 2.16, "gap_is_direct": false, "least_direct_gap_eV": 2.89, "density_g_per_cm3": 7.8, "volume_Å3_per_atom": 29.86, "magnetic_order": "none", "formation_energy_with_spin_orbit_eV_per_atom": -0.484, "band_gap_with_spin_orbit_eV": 2.16, "least_direct_gap_with_spin_orbit_eV": 2.88, "dimensions_of_bonding": 0, "is_polar": false, "nearest_neighbours_Å": {"Hg–Hg": 2.58, "Hg–Br": 2.59}, "neighbours": {"Hg": "1 Hg at 2.58 Å and 5 Br (1 at 2.59 and 4 at 3.29 Å)", "Br": "5 Hg (1 at 2.59 and 4 at 3.29 Å)"}, "lowest_mixture_of_other_formulas": [{"formula": "Hg2Br", "space_group": "R-3m", "share_of_atoms": 0.5, "formation_energy_eV_per_atom": -0.319, "structure_is_from": "Alexandria"}, {"formula": "HgBr2", "space_group": "Cmc2_1", "share_of_atoms": 0.5, "formation_energy_eV_per_atom": -0.542, "structure_is_from": "the Materials Project"}], "energy_above_that_mixture_meV_per_atom": -61}, "measured": ["Measured at an unlisted temperature: a = 4.660 Å and c = 11.120 Å (Havighurst, Journal of the American Chemical Society, 1926; COD 1011077). Cells that old were often given in kX units, and so may be 0.2% too short. The relaxed volume is 1.1% smaller. In the measured cell, the relaxed fractional coordinates put every atom within 0.04 Å of its measured place.", "The measured highest zone-centre phonon that isn't an LO mode is 221 cm⁻¹ (quoted by Kim et al., Materials, 2019).", "The measured refractive index is 2.7, for light of 10.6 μm polarised along c, on a single crystal (quoted by Zhao et al., Materials, 2024).", "The measured refractive index is 2.03, for light of 10.6 μm polarised in the basal plane, on a single crystal (quoted by Zhao et al., Materials, 2024).", "The measured elastic constants are C₁₁ = 16.2 GPa, C₁₂ = 15 GPa, C₁₃ = 18.9 GPa, C₃₃ = 88.9 GPa, C₄₄ = 7.5 GPa and C₆₆ = 11.2 GPa, on a single crystal (quoted by Sun et al., Materials, 2024).", "Measured: density 7.51 g/cm³.", "Measured: formation enthalpy -206.7 kJ/mol for Hg2Br2, or -0.5356 eV/atom (298 K).", "Measured: formation enthalpy -206.9 kJ/mol for Hg2Br2 (compiled standard thermodynamic table).", "Measured: volume 30.00 Å³/atom (diffraction)."], "notes_on_the_results": {"notes": ["Through its 5 Br, Hg shares edges with 8 Hg, and corners with 4 Hg (Hg–Br–Hg 164°).", "The strongest bonds, judged by their lengths, form separate Hg₂Br₂ groups, and the shortest contact between those is Hg–Br at 3.29 Å.", "The formation energy is relative to solid Hg and solid Br₂.", "The relaxed crystal is itself among the listed phases, one from the Materials Project, and the Materials Project or the COD lists a sample in its space group.", "No moments survive from a start with parallel spins.", "The band gap is indirect, from a point near k = (0.42, 0, 0) to a point near k = (0, 0, 0.61). The least direct gap lies at a point near k = (0.02, 0.02, 0.69). Here k is in the reciprocal axes of the conventional cell."]}, "run_times": {"relaxation_and_ground_state": ["r²SCAN+rVV10 single point, 2 runs (4 atoms, 75 k-points): 2 s and 6 s (spin-polarised) on 4 vCPUs.", "r²SCAN+rVV10 relaxation, 2 runs (4 atoms): 10 s (75 k-points, 7 steps) and 12 s (400 k-points, 4 steps) on 4 vCPUs (Intel Xeon 6975P-C).", "r²SCAN+rVV10 single point with band energies, 3 runs (4 atoms, 75 k-points): from 2 s (bands at 17 k-points) to 3 s (bands at 49 k-points) on 4 vCPUs (AMD EPYC), summing to 8 s.", "r²SCAN+rVV10+SOC single point with band energies (4 atoms, 75 k-points, bands at 12 k-points): 7 s on 4 vCPUs (Intel Xeon 6975P-C).", "Together these used 3.0 vCPU-minutes."]}}